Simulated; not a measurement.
{"formula": "RbLiCrO4", "space_group": "P31c", "property": "Raman spectrum", "method": {"name": "harmonic modes at Γ, from force constants, Born charges and Raman tensors by perturbation theory in r²SCAN, with Placzek's formula for a powder's areas at 532 nm and 300 K, off resonance", "program": "The DFT code, with our own scripts for the modes, their symmetries and their areas", "known_error": "In our tests on 40 insulators, half of 110 measured Raman lines were met within 1.4%, and nine in ten within 7%; the line of largest area was the one that is measured strongest in 8 of 10 crystals (whose spectra we took from memory), and no efficiency was set against a measured one."}, "notes": ["Strongest means of largest area. Widths aren't calculated, and a narrow line may stand taller.", "Only a few kinds of bond are examined in naming a mode's motion, so it may also stretch others.", "Polar modes are given at their transverse frequencies, with only the Raman area that is scattered within about 15 cm⁻¹ of those. Their longitudinal and oblique waves scatter at other frequencies, and are left out of the lines, the total and the shares.", "Stability away from Γ wasn't calculated.", "The remaining notes are on the crystal's structure and ground state.", "In a chromate or an alkali metal's vanadate, the gap in r²SCAN can be too wide, as four were by 15 to 23% in our tests."], "caution": "Some of these results are doubtful; see the notes after them.", "structure": {"cell": {"a": 5.365, "c": 9.187}, "sites": [["Rb", "2a", 0, 0, 0], ["Li", "2b", "1/3", "2/3", 0.1849], ["Cr", "2b", "1/3", "2/3", 0.7966], ["O", "2b", "1/3", "2/3", 0.9753], ["O", "6c", 0.0371, 0.3841, 0.7397]], "relaxed_in": "r²SCAN", "starting_structure": "a calculated one from the Materials Project"}, "values": {"lines_allowed_by_symmetry": 19, "strongest_line_cm-1": 929, "strongest_line_percent_of_area": 31, "strongest_line_efficiency_1e-9_per_cm_per_sr": 140, "total_efficiency_1e-9_per_cm_per_sr": 460, "lines": [{"frequency_cm-1": 52, "symmetry": "E", "area_percent_of_strongest": 2, "kinetic_energy_and_motion": "O 71%, Rb 20%; turns CrO₄ groups"}, {"frequency_cm-1": 67, "symmetry": "E", "area_percent_of_strongest": 13, "kinetic_energy_and_motion": "O 53%, Cr 23%, Rb 21%"}, {"frequency_cm-1": 77, "symmetry": "E", "area_percent_of_strongest": 2, "kinetic_energy_and_motion": "Rb 59%, O 38%"}, {"frequency_cm-1": 94, "symmetry": "E", "area_percent_of_strongest": 3, "kinetic_energy_and_motion": "Rb 56%, O 24%, Cr 18%"}, {"frequency_cm-1": 98, "symmetry": "A1", "area_percent_of_strongest": 4, "kinetic_energy_and_motion": "Rb 58%, O 23%, Cr 17%"}, {"frequency_cm-1": 133, "symmetry": "E", "area_percent_of_strongest": 8, "kinetic_energy_and_motion": "O 89%; turns CrO₄ groups"}, {"frequency_cm-1": 211, "symmetry": "A1", "area_percent_of_strongest": 1, "kinetic_energy_and_motion": "O 98%; turns CrO₄ groups"}, {"frequency_cm-1": 339, "symmetry": "E", "area_percent_of_strongest": 2, "kinetic_energy_and_motion": "O 79%, Li 20%; bends CrO₄ groups"}, {"frequency_cm-1": 352, "symmetry": "E", "area_percent_of_strongest": 67, "kinetic_energy_and_motion": "O 77%, Li 22%; bends CrO₄ groups"}, {"frequency_cm-1": 386, "symmetry": "E", "area_percent_of_strongest": 18, "kinetic_energy_and_motion": "O 66%, Cr 18%, Li 16%; bends CrO₄ groups"}, {"frequency_cm-1": 392, "symmetry": "A1", "area_percent_of_strongest": 5, "kinetic_energy_and_motion": "O 50%, Li 44%"}, {"frequency_cm-1": 398, "symmetry": "E", "area_percent_of_strongest": 15, "kinetic_energy_and_motion": "O 65%, Li 18%, Cr 17%; bends CrO₄ groups"}, {"frequency_cm-1": 417, "symmetry": "A1", "area_percent_of_strongest": 2, "kinetic_energy_and_motion": "Li 50%, O 32%, Cr 19%"}, {"frequency_cm-1": 463, "symmetry": "E", "area_percent_of_strongest": 3, "kinetic_energy_and_motion": "Li 57%, O 38%"}, {"frequency_cm-1": 465, "symmetry": "E", "area_percent_of_strongest": 8, "kinetic_energy_and_motion": "Li 58%, O 38%"}, {"frequency_cm-1": 915, "symmetry": "A1", "area_percent_of_strongest": 28, "kinetic_energy_and_motion": "O 76%, Cr 24%; stretches Cr–O"}, {"frequency_cm-1": 917, "symmetry": "E", "area_percent_of_strongest": 21, "kinetic_energy_and_motion": "O 66%, Cr 34%; stretches Cr–O antisymmetrically"}, {"frequency_cm-1": 919, "symmetry": "E", "area_percent_of_strongest": 23, "kinetic_energy_and_motion": "O 66%, Cr 34%; stretches Cr–O antisymmetrically"}, {"frequency_cm-1": 929, "symmetry": "A1", "area_percent_of_strongest": 100, "kinetic_energy_and_motion": "O 92%; stretches Cr–O"}], "optical_modes_by_where_symmetry_allows_them": {"Raman and infrared": "6A1 + 13E", "neither Raman nor infrared": "7A2"}, "mean_electronic_permittivity": 2.69}, "ground_state": {"method": "r²SCAN", "program": "dft", "energy_above_hull_meV_per_atom": 0, "magnetic_order": "none"}, "notes_on_the_results": {"notes": ["The line at 352 cm⁻¹ is 67% as strong as the strongest, so the calculation's error could make them change places.", "In the vibration at 929 cm⁻¹, with the largest move of an atom taken as 0.1 Å, the first-order changes of length include +0.03 to +0.12 Å for Cr–O (1.64 Å long), −0.10 to −0.03 Å for Li–O (1.93 Å long) and −0.02 to 0.00 Å for Rb–O (2.95 to 3.11 Å long, and changing most at 2.95).", "For the three strongest lines, the sites with at least 15% of the kinetic energy are: O1 (64%) and O2 (28%) in the A1 line at 929 cm⁻¹; O2 (61%), Li (22%) and O1 (16%) in the E line at 352 cm⁻¹; O2 (64%) and Cr (24%) in the A1 line at 915 cm⁻¹. An element's sites are numbered in the structure's order."]}, "run_times": {"this_property": ["r²SCAN DFPT Γ-point phonons, permittivity and Born charges with their ground state (14 atoms, 48 k-points, further k-points of its own for the field's response): 29 s on 16 vCPUs (AMD EPYC).", "r²SCAN DFPT Raman tensors and χ⁽²⁾ with their ground state (14 atoms, 18 k-points, 48-point k-mesh for the density and further k-points of its own for the field's response): 16 s on 16 vCPUs (AMD EPYC).", "Together these used 12 vCPU-minutes."]}}